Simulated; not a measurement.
{"formula": "Na3Sb", "space_group": "P6_3/mmc", "property": "an insulator's gap by GW with its levels iterated, and r²SCAN's screening held", "method": {"name": "evGW₀, starting from the crystal as relaxed in r²SCAN+rVV10", "program": "VASP 6.6.1; our DFT code", "as_run": ["evGW₀, by VASP on top of our DFT code's G₀W₀, on the structure that r²SCAN+rVV10 relaxed in our DFT code, without spin–orbit coupling or phonons. The levels in G are iterated, while the orbitals and the screening stay r²SCAN's."], "by_quantity": ["band gap, least direct gap: evGW₀"], "in_general": "The quasiparticle levels are put back into the Green's function until they reproduce themselves, while the orbitals and the screening stay r²SCAN's. That suits s and p semiconductors, and fails where r²SCAN's bands are poor. Spin–orbit coupling and phonons are left out. On nine simple solids it missed measured gaps, with phonons' effect removed, by 0.1 eV on average and 0.4 at worst. Our DFT code calculates the first step and VASP the further cycles. Our own scripts extrapolate the first step in plane waves and k-points, add the cycles' change, and interpolate onto denser bands."}, "notes": ["evGW₀, by VASP on top of our DFT code's G₀W₀, on the structure that r²SCAN+rVV10 relaxed in our DFT code, without spin–orbit coupling or phonons. The levels in G are iterated, while the orbitals and the screening stay r²SCAN's."], "structure": {"cell": {"a": 5.305, "c": 9.436}, "sites": [["Na", "2b", 0, 0, 0.25], ["Na", "4f", "1/3", "2/3", 0.5832], ["Sb", "2c", "1/3", "2/3", 0.25]], "relaxed_in": "r²SCAN+rVV10", "starting_structure": "a measured one from the Crystallography Open Database"}, "values": {"band_gap_by_evGW₀_in_eV": 1.6, "least_direct_gap_by_evGW₀_in_eV": 1.6}, "notes_on_the_results": {"notes": ["Band gap by evGW₀: 1.60 eV, direct, at Γ.", "Between the two edge states r²SCAN gives a gap of 1.02 eV, one step of GW from it gives 1.49 and evGW₀ gives 1.60.", "One step keeps only the share Z of the correction, 0.73 at the top and 0.77 at the bottom, and iterating the levels restores part of the rest.", "Convergence: the first step is our DFT code's, extrapolated in its k-mesh and basis, with a remainder that is fitted to higher cutoffs in small cells. What the cycles add to it is VASP's, on 32 k-points with the screening cut off at 100 eV. The numerical error is about ±0.08 eV, its largest part from the first step's extrapolations.", "Spin–orbit coupling narrows r²SCAN's gap by 0.17 eV, which isn't included."], "on_the_method": {"caveats": ["The numerical error is about ±0.08 eV, its largest part from the first step's extrapolations."], "uncertainty_of_the_calculation": {"band gap": "0.08 eV"}}}, "run_times": {"this_calculation": ["Our DFT code, G₀W₀@r²SCAN quasiparticle energies with their ground state, 4 runs (8 atoms): from 7 s (4 k-points, 564 bands, 100 eV screening cutoff) to 25 s (48 k-points, 564 bands, 100 eV screening cutoff) on 4 vCPUs (Intel Xeon), summing to 63 s.", "Our DFT code, G₀W₀@r²SCAN quasiparticle energies with their ground state, 2 runs (8 atoms): 20 s (75 k-points, 564 bands, 100 eV screening cutoff) and 28 s (4 k-points, 2,237 bands, 260 eV screening cutoff) on 16 vCPUs.", "Our DFT code, r²SCAN+rVV10 single point with band energies, 2 runs (8 atoms, 144 k-points): 4 s (bands at 2 k-points) and 8 s (bands at 10 k-points) on 4 vCPUs.", "Our DFT code, r²SCAN single point, 2 runs (8 atoms): 5 s (75 k-points) and 6 s (196 k-points) on 4 vCPUs (Intel Xeon).", "Our DFT code, r²SCAN single point with band energies, 2 runs (8 atoms, 75 k-points): 4 s (bands at 3 k-points) and 7 s (bands at 48 k-points) on 4 vCPUs (Intel Xeon).", "Our DFT code, r²SCAN+SOC single point with band energies (8 atoms, 75 k-points, with a search for the band edges over many further k-points): 6 s on 16 vCPUs (AMD EPYC)."]}}